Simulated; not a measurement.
{"formula": "Y3Co2In3", "space_group": "Amm2", "property": "electric field gradients and quadrupole couplings", "method": {"name": "r²SCAN", "program": "our DFT code", "known_error": "In our tests on 74 crystals, none a known magnet or with a U, 83 quadrupole couplings lay typically 10% from the measured ones, but small ones can be far off, and in four salts with nearly degenerate d orbitals Fe's Mössbauer splittings were mostly 1.6 to 3 times too large."}, "notes": ["The gradients are for atoms at rest. Vzz is the tensor's principal value of largest size. A coupling is the size of eQVzz/h, for the isotope's tabulated quadrupole moment Q (Stone, IAEA, INDC(NDS)-0833, 2021). A site's number counts its element's sites in the structure's order.", "Spin–orbit coupling is left out, which can move the gradients at and beside In. In our tests it moved some heavy elements' by next to nothing, and Bi's in Bi₂Se₃ by over half.", "The gradients are those of the magnetic state, whose order, uneven filling of the orbitals or slight distortion can give a site a gradient or an asymmetry that the structure's symmetry forbids. Where it makes a site's atoms differ, the largest is given. An NQR line leaves out the hyperfine field of that order, which would split it.", "The remaining notes are on the crystal's structure and ground state.", "r²SCAN puts the magnetic metals Cr, Fe and Co too low in energy beside many of their compounds, so one that has been made can seem unstable, most of all where that element is among its competing phases.", "r²SCAN can give a metal moments that are too large, or that the real one lacks, and can choose the wrong order."], "caution": "Some of these results are doubtful; see the notes after them.", "structure": {"cell": {"a": 3.708, "b": 12.938, "c": 7.515}, "sites": [["Y", "2a", 0, 0, 0], ["Y", "4d", 0, 0.213, 0.3939], ["Co", "4e", 0.5, 0.1594, 0.1067], ["In", "2b", 0.5, 0, 0.3534], ["In", "4e", 0.5, 0.1218, 0.7133]], "relaxed_in": "r²SCAN", "starting_structure": "a calculated one from the Alexandria database"}, "values": {"sites": {"Y1": {"Vzz_1e21_V_per_m2": 5.31, "asymmetry": 0.16}, "Y2": {"Vzz_1e21_V_per_m2": 4.92, "asymmetry": 0.17}, "Co": {"Vzz_1e21_V_per_m2": -3.03, "asymmetry": 0.97, "isotope": "59Co", "quadrupole_coupling_size_MHz": 30.8, "highest_NQR_line_MHz": 5.94}, "In1": {"Vzz_1e21_V_per_m2": -14.2, "asymmetry": 0.78, "Vzz_axis": "along b", "isotope": "115In", "quadrupole_coupling_size_MHz": 266, "highest_NQR_line_MHz": 42.0}, "In2": {"Vzz_1e21_V_per_m2": -11.7, "asymmetry": 0.12, "Vzz_axis": "at 41° to its shortest bond (to Co)", "isotope": "115In", "quadrupole_coupling_size_MHz": 218, "highest_NQR_line_MHz": 36.2}}}, "ground_state": {"method": "r²SCAN", "program": "our DFT code", "energy_above_hull_meV_per_atom": 110, "magnetic_order": "antiferromagnetic"}, "repeats": [{"of": "a calculation of field gradients", "report": ["Electric field gradients at In, by VASP in r²SCAN, for the crystal at rest. Vzz is the tensor's principal value of largest size, in 10²¹ V/m², and η its asymmetry. C_Q is the size of eQVzz/h, for ¹¹⁵In, which has spin 9/2 and Q = +772 mb. Every atom is held where it was in our DFT code's calculation of the field gradients.", "In1: Vzz = −13.1 along b and η = 0.77, so ¹¹⁵In has C_Q = 245 MHz and its highest NQR line at 38.9 MHz.", "In2: Vzz = −10.8 at 41° to its shortest bond (to Co) and η = 0.10, so ¹¹⁵In has C_Q = 202 MHz and its highest NQR line at 33.7 MHz.", "Of these sites In1 counts, since its gradient is the largest.", "Vzz at other sites: Y1 +4.97, Y2 +4.54, Co −2.82 (with η = 0.99, so of unsure sign).", "Spin–orbit coupling is left out, which can move the gradients at and beside In.", "In our tests in r²SCAN, gradients of over 10²¹ V/m² differed between the two codes by 2.5% in the median, and by 14% or more at one site in ten.", "The number of sites follows from the structure, which the repeat holds, so it isn't checked."]}], "notes_on_the_results": {"notes": ["By Löwdin's projections, In1's p orbital along the axis of Vzz holds 0.94 electrons, and the two across it 0.73 each on average; In2's p orbital along the axis of Vzz holds 0.92 electrons, and the two across it 0.73 each on average. These counts move charge from anions to cations, so they compare only between sites with like neighbours, and to about 0.03 electron. In our tests such counts followed large changes of a gradient, but not always those of about 10%.", "At Y1, Y2 and Co, a coarser mesh of k-points may change the gradient by up to a quarter, or by 0.04 × 10²¹ V/m² where it is small.", "Where the asymmetry is near 1, Vzz's sign and axis say little.", "The remaining notes are on the crystal's structure and ground state.", "The crystal's relaxation began in space group P-62m with 8 atoms in the primitive cell, and didn't keep that symmetry."]}, "run_times": {"this_property": ["Our DFT code, r²SCAN single point with electric field gradients, 2 runs (16 atoms, spin-polarised): 84 s (560 k-points) and 1.7 min (264 k-points) on 16 vCPUs.", "Our DFT code, r²SCAN single point (16 atoms, 336 k-points, spin-polarised): 3.0 min on 16 vCPUs (Intel Xeon).", "Together these used 99 vCPU-minutes."]}}